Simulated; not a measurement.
{"formula": "Cs2CeUSe6", "space_group": "Fm-3m", "property": "orbital make-up of the electronic states", "method": {"name": "r²SCAN+rVV10, with Löwdin's projections of the states", "program": "our DFT code", "known_error": "In our tests on 61 crystals, our DFT code and VASP agreed within 0.05 eV on a centre and 1 point on a share nine times in ten, but another choice of orbitals often changes a share by 10 to 60% of itself, and typically moves a centre by 0.1 eV, or by 0.3 for an early metal's d and 0.7 for a metal's p."}, "notes": ["Our DFT code projects the states on free atoms' orbitals, made orthogonal by Löwdin's method, and our own script averages over energy, so counts and shares are approximate.", "A shell's centre is the mean energy of the middle 80% of its filled states, over all its element's atoms, and its marks are the means around their 10% and 90% points. Its count includes its share of the bonds, so a formally empty shell has one too.", "Energies are from the valence-band top, and states are counted down to −12 eV, or −17 for Cs 5p, Ce 5d, U 6d and Se 4p. A shell may have gaps between its marks, so its centre is a mean and needn't be a level. Weight in a distant band can pull a mark far out, and the centre too.", "In reality the 5f states of U are much changed by spin–orbit coupling and by correlation, which are left out, so their figures are only a rough guide.", "The shares of the highest filled and the lowest empty state are means over any states that are degenerate with them. Those within 0.3 eV can differ, since a flatter band nearby can outweigh that state.", "The rest of the states lies in shells that aren't named, such as most elements' outer s, or in no orbital, as between the atoms. Most metals' empty p shells aren't projected on, so their neighbours' counts and shares take in part of that weight.", "The empty d shell of Cs isn't projected on, so the other atoms' shares take in part of that weight.", "The d shells of Ce and U are wide enough to take in part of the neighbours' states, so their weight in the filled states can be too high.", "These states are calculated without spin–orbit coupling, which would split Ce 4f, Cs 5p and Se 4p, and could mix or swap the make-up of the band edges.", "The remaining notes are on the crystal's structure and ground state.", "r²SCAN leaves the 4f electron of trivalent Ce at the Fermi level, which can make an insulator a metal. A partly filled 4f shell has several states in r²SCAN, and a calculation can end in one that is up to 0.1 eV per atom above the lowest.", "The ground state's two gaps alone don't show whether spin–orbit coupling has inverted the bands.", "With spin–orbit coupling a gap in r²SCAN+rVV10 is usually too narrow, unless the bands are inverted, so it needn't be nearer the real one than the gap without."], "caution": "The crystal's structure or ground state is in some doubt; see the notes after the results.", "values": {"filled_shells": {"Cs 5p": {"electrons_per_atom": 6.0, "centre_eV": -7.89, "lower_mark_eV": -8.0, "upper_mark_eV": -7.8}, "Ce 5d": {"electrons_per_atom": 2.2, "centre_eV": null, "lower_mark_eV": null, "upper_mark_eV": -1.7}, "Ce 4f": {"electrons_per_atom": 1.1, "centre_eV": -1.22, "lower_mark_eV": -2.3, "upper_mark_eV": -0.5}, "U 6d": {"electrons_per_atom": 2.9, "centre_eV": null, "lower_mark_eV": null, "upper_mark_eV": -2.2}, "U 5f": {"electrons_per_atom": 2.8, "centre_eV": -1.61, "lower_mark_eV": -2.3, "upper_mark_eV": -1.1}, "Se 4p": {"electrons_per_atom": 4.4, "centre_eV": -2.02, "lower_mark_eV": -3.3, "upper_mark_eV": -0.8}}, "shares_within_0.3_eV_of_the_valence_band_top_percent": {"Se 4p": 89, "Ce 4f": 6, "U 5f": 4, "the rest": 1}, "shares_within_0.3_eV_of_the_conduction_band_bottom_percent": {"Ce 4f": 60, "U 5f": 35, "Se 4p": 3, "Ce 5d": 1, "the rest": 1}, "shares_of_the_highest_filled_state_percent": {"Se 4p": 100}, "shares_of_the_lowest_empty_state_percent": {"U 5f": 96, "Ce 4f": 3}}, "structure": {"cell": {"a": 10.968}, "sites": [["Cs", "8c", 0.25, 0.25, 0.25], ["Ce", "4a", 0, 0, 0], ["U", "4b", 0.5, 0.5, 0.5], ["Se", "24e", 0.2568, 0, 0]], "relaxed_in": "r²SCAN+rVV10", "starting_structure": "a calculated one from the Alexandria database"}, "ground_state": {"method": "r²SCAN+rVV10", "program": "our DFT code", "energy_above_hull_meV_per_atom": 66, "magnetic_order": "none"}, "notes_on_the_results": {"notes": ["Part of Ce 5d lies far down, among the s bands, which pull its lower mark down to −12.0 eV, and can pull its centre too, which comes out at −3.61 eV, so neither is given as a value.", "Part of U 6d lies far down, among the s bands, which pull its lower mark down to −12.3 eV, and can pull its centre too, which comes out at −4.38 eV, so neither is given as a value.", "The highest energy at which Cs 5p holds most of the states is −7.79 eV, and the next band begins 3.80 eV above that.", "The remaining notes are on the crystal's structure and ground state.", "In r²SCAN+rVV10, a gap as narrow as this crystal's is often half the real one, or less.", "Its Ce comes out tetravalent, with no moment, which is doubtful in a compound without N, O, F or Cl: in our tests Ce was trivalent in all 30 such compounds that had a gap and a measured structure, though most of their formulas ask for that. So the real crystal, if it exists, may have moments on Ce, and then a narrower gap or none, whatever the method's usual error."]}, "run_times": {"this_property": ["Our DFT code, r²SCAN+rVV10 single point with density of states (10 atoms, 5×5×5 k-mesh, 9×9×9 k-mesh for the density of states): 13 s on 16 vCPUs (Intel Xeon)."]}}